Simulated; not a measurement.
{"formula": "Ni2FeNbO6", "space_group": "R3", "property": "relaxed structure and formation energy", "method": {"name": "r²SCAN+U (U = 2.4 eV on Ni and 2.5 eV on Fe)", "program": "dft", "known_error": "On oxides and halides with a U in our tests, it missed measured formation enthalpies by 0.03 eV per atom and volumes by 1% on average. Its competing phases and elements may have used any of our builds. Put on one zero, their energies agreed within 0.13 meV per atom in nine of ten, but about one magnetic run in fifty ended in another state."}, "notes": ["A learned potential took the relaxation's first steps, and DFT finished it. No distortion of lower symmetry was looked for, except any that an order of spins or orbitals brings, so the crystal may be unstable against one.", "The hull is built from a list of measured and predicted phases of these elements, in the same method. Most of those were relaxed by a learned potential and then loosely by DFT, which in a few left the potential's cell as it was.", "The energies of the metals with a U, and of O₂, F₂ and Cl₂, each have a shift that is fitted to measured formation enthalpies.", "A label such as Ni1 counts that element's sites, in the structure's order.", "The formation energy is relative to Ni's fitted energy, Fe's fitted energy, bcc Nb and O₂'s fitted energy.", "Our list of phases has no other structure of this formula, so none was compared.", "Its gap is called direct or indirect in the zone of the magnetic cell, which is twice as large as the crystal's primitive cell and folds its bands.", "In our tests on oxides, the gap in r²SCAN with a U missed measured ones by 0.5 eV on average, and was about as often too wide as too narrow.", "r²SCAN+U can choose the wrong magnetic order, or give one to a crystal that really has none."], "values": {"formation_energy_eV_per_atom": -1.96, "energy_above_hull_meV_per_atom": 39, "band_gap_eV": 2.55, "gap_is_direct": true, "least_direct_gap_eV": 2.55, "density_g_per_cm3": 5.75, "volume_Å3_per_atom": 10.47, "magnetic_order": "antiferromagnetic", "kind_of_order_is_decided_in_this_method": true, "net_moment_μB_per_formula_unit": 0.0, "dimensions_of_bonding": 3, "is_polar": true, "nearest_neighbours_Å": {"Nb–O": 1.91, "Fe–O": 1.93, "Ni–O": 2.03}, "neighbours": {"Ni1": "6 O (3 at 2.05 and 3 at 2.09 Å) [NiO₆ octahedron, angles 80 to 101°]", "Ni2": "6 O (3 at 2.03 and 3 at 2.13 Å) [NiO₆ octahedron, angles 80 to 102°]", "Fe": "6 O (3 at 1.93 and 3 at 2.18 Å) [FeO₆ octahedron, uneven bonds, angles 78 to 102°]", "Nb": "6 O (3 at 1.91 and 3 at 2.11 Å) [NbO₆ octahedron, uneven bonds, angles 79 to 101°]", "O1": "1 Nb at 1.91 Å, 2 Ni at 2.05 and 2.13 Å and 1 Fe at 2.18 Å", "O2": "1 Fe at 1.93 Å, 2 Ni at 2.03 and 2.09 Å and 1 Nb at 2.11 Å"}, "shortest_distances_of_other_pairs_Å": {"Ni–Nb": 2.84, "Ni–Fe": 2.92, "Fe–Nb": 3.73, "Ni–Ni": 3.73}, "lowest_mixture_of_other_formulas": [{"formula": "NiNb2O6", "space_group": "Pbcn", "share_of_atoms": 0.45, "formation_energy_eV_per_atom": -2.65, "structure_is_from": "the Materials Project"}, {"formula": "NiFe2O4", "space_group": "Imma", "share_of_atoms": 0.35, "formation_energy_eV_per_atom": -1.598, "structure_is_from": "the Materials Project"}, {"formula": "NiO", "space_group": "Fm-3m", "share_of_atoms": 0.2, "formation_energy_eV_per_atom": -1.234, "structure_is_from": "the Materials Project"}], "energy_above_that_mixture_meV_per_atom": 39}, "structure": {"cell": {"a": 5.095, "c": 13.968}, "sites": [["Ni", "3a", 0, 0, 0], ["Ni", "3a", 0, 0, 0.4974], ["Fe", "3a", 0, 0, 0.7064], ["Nb", "3a", 0, 0, 0.2034], ["O", "9b", 0.0309, 0.3474, 0.2659], ["O", "9b", 0.0356, 0.6787, 0.7671]], "relaxed_in": "r²SCAN+U (U = 2.4 eV on Ni and 2.5 eV on Fe)", "before_relaxation": {"source": "a calculated one from the Alexandria database", "space_group": "R3", "cell": {"a": 5.158, "c": 14.086}, "sites": [["Ni", "3a", 0, 0, 0], ["Ni", "3a", 0, 0, 0.495], ["Fe", "3a", 0, 0, 0.7043], ["Nb", "3a", 0, 0, 0.2034], ["O", "9b", 0.0331, 0.3493, 0.2667], ["O", "9b", 0.0377, 0.6814, 0.7673]]}}, "notes_on_the_results": {"notes": ["Through its 6 O, Ni1 shares a face with 1 Nb, edges with 3 Fe, and corners with 6 Ni (Ni–O–Ni 129 to 130°) and 3 Nb. Through its 6 O, Ni2 shares a face with 1 Fe, edges with 3 Nb, and corners with 6 Ni (Ni–O–Ni 129 to 130°) and 3 Fe. Through its 6 O, Fe shares a face with 1 Ni, edges with 3 Ni, and corners with 3 Ni and 6 Nb. Through its 6 O, Nb shares a face with 1 Ni, edges with 3 Ni, and corners with 3 Ni and 6 Fe.", "Occupations of the d shells' natural orbitals, out of 1 for each spin, with U = 2.5 eV on Fe and 2.4 eV on Ni: Ni1, majority 1.00 × 3, 0.99 × 2 and minority 0.99 × 3, 0.15 × 2; Ni2, majority 1.00 × 2, 0.99 × 3 and minority 0.99 × 3, 0.15 × 2; Fe, majority 1.00 × 3, 0.99 × 2 and minority 0.25 × 2, 0.10 × 3."]}, "run_times": {"relaxation_and_ground_state": ["The learned potential PET-OMat, first guess at the structure, which DFT may not use (10 atoms): 10 s on 4 vCPUs (AMD EPYC).", "r²SCAN+U single point, 19 runs: from 4 s (10 atoms, 4×4×4 k-mesh, light settings) to 21 s (20 atoms, 32 k-points, spin-polarised, light settings) on 4 vCPUs (AMD EPYC), summing to 4.0 min.", "r²SCAN+U single point, 2 runs (spin-polarised): 10 s (10 atoms, 432 k-points) and 16 s (20 atoms, 242 k-points) on 16 vCPUs (AMD EPYC).", "r²SCAN+U relaxation, 4 runs (spin-polarised): from 8 s (10 atoms, 98 k-points, 5 steps) to 15 s (20 atoms, 49 k-points, 7 steps) on 16 vCPUs (AMD EPYC), summing to 49 s.", "r²SCAN+U single point with band energies, 3 runs (20 atoms, 242 k-points, spin-polarised): from 18 s (bands at 48 k-points) to 25 s (bands at 39 k-points) on 16 vCPUs (AMD EPYC), summing to 67 s.", "Together these used 54 vCPU-minutes."]}}